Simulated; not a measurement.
{"formula": "Mg5P8", "space_group": "C2/m", "property": "relaxed structure and formation energy", "method": {"name": "r²SCAN", "program": "dft", "known_error": "On compounds other than oxides and halides in our tests, it missed measured formation enthalpies by 0.06 eV per atom and volumes by 1.6% on average. Its competing phases and elements may have used any of our builds. Put on one zero, their energies agreed within 0.13 meV per atom in nine of ten, but about one magnetic run in fifty ended in another state."}, "notes": ["A learned potential took the relaxation's first steps, and DFT finished it. No distortion of lower symmetry was looked for, except any that an order of spins or orbitals brings, so the crystal may be unstable against one.", "The hull is built from a list of measured and predicted phases of these elements, in the same method. Most of those were relaxed by a learned potential and then loosely by DFT, which in a few left the potential's cell as it was.", "A label such as Mg1 counts that element's sites, in the structure's order.", "The formation energy is relative to hcp Mg and black P (measured enthalpies usually start from red P or else from white P, which lies higher).", "Our list of phases has no other structure of this formula, so none was compared."], "structure": {"cell": {"a": 6.421, "b": 11.102, "c": 7.023, "beta": 107.72}, "sites": [["Mg", "2a", 0, 0, 0], ["Mg", "4g", 0, 0.331, 0], ["Mg", "4h", 0, 0.1666, 0.5], ["P", "4i", 0.2576, 0, 0.7447], ["P", "4i", 0.4461, 0, 0.3322], ["P", "8j", 0.2418, 0.3386, 0.7467]], "relaxed_in": "r²SCAN", "before_relaxation": {"source": "a guess, made by putting other elements into another crystal's structure, and relaxing or resizing it with learned potentials", "space_group": "C2/m", "cell": {"a": 6.451, "b": 11.129, "c": 7.043, "beta": 107.77}, "sites": [["Mg", "2a", 0, 0, 0], ["Mg", "4g", 0, 0.3293, 0], ["Mg", "4h", 0, 0.1653, 0.5], ["P", "4i", 0.2602, 0, 0.7452], ["P", "4i", 0.4457, 0, 0.3328], ["P", "8j", 0.2407, 0.3388, 0.7452]]}}, "values": {"formation_energy_eV_per_atom": -0.518, "energy_above_hull_meV_per_atom": 77, "cohesive_energy_eV_per_atom": 3.26, "band_gap_eV": 0.85, "gap_is_direct": false, "least_direct_gap_eV": 1.03, "density_g_per_cm3": 2.57, "volume_Å3_per_atom": 18.34, "magnetic_order": "none", "dimensions_of_bonding": 3, "is_polar": false, "nearest_neighbours_Å": {"P–P": 2.13, "Mg–P": 2.69}, "neighbours": {"Mg1": "6 P (4 at 2.71 and 2 at 2.79 Å) [2 more P at 3.09 Å]", "Mg2": "6 P (2 at 2.69, 2 at 2.73 and 2 at 2.77 Å) [2 more P at 3.09 Å]", "Mg3": "6 P (4 at 2.72 and 2 at 2.74 Å) [MgP₆ octahedron, angles 87 to 95°]", "P1": "1 P at 2.13 Å and 5 Mg (2 at 2.72, 2 at 2.73 and 1 at 2.79 Å)", "P2": "4 P (1 at 2.13, 2 at 2.14 and 1 at 2.24 Å)", "P3": "1 P at 2.14 Å and 5 Mg at 2.69 to 2.77 Å"}, "shortest_distances_of_other_pairs_Å": {"Mg–Mg": 3.67}, "lowest_mixture_of_other_formulas": [{"formula": "MgP4", "space_group": "P2_1/c", "share_of_atoms": 0.538, "formation_energy_eV_per_atom": -0.399, "structure_is_from": "the Materials Project"}, {"formula": "Mg3P2", "space_group": "Ia-3", "share_of_atoms": 0.462, "formation_energy_eV_per_atom": -0.824, "structure_is_from": "the Materials Project"}], "energy_above_that_mixture_meV_per_atom": 77}, "notes_on_the_results": {"notes": ["Through their 6 P, Mg1 and Mg2 each share edges with 10 Mg, and corners with 4 Mg (Mg–P–Mg 176 to 177°). Through its 6 P, Mg3 shares edges with 9 Mg, and corners with 6 Mg (Mg–P–Mg 176 to 177°).", "The relaxed crystal is itself among the listed phases, one built by analogy with a form of Ca₅P₈.", "No moments survive from a start with parallel spins.", "The band gap is indirect, from a point near k = (0.33, 1, −0.38) to a point near k = (0.64, 0, 0). The least direct gap lies at a point near k = (0.31, 1, −0.05). Here k is in the reciprocal axes of the conventional cell.", "At its size, the gap in r²SCAN is typically 20 to 40% too narrow, by our tests, and can be under half the real one."]}, "run_times": {"relaxation_and_ground_state": ["The learned potential PET-MAD, first guess at the structure, which DFT may not use (13 atoms): 14 s on 4 vCPUs (AMD EPYC).", "r²SCAN single point, 2 runs (13 atoms): 11 s (36 k-points, spin-polarised) and 12 s (180 k-points) on 4 vCPUs (AMD EPYC).", "r²SCAN relaxation (13 atoms, 84 k-points, 6 steps): 8 s on 16 vCPUs (AMD EPYC).", "r²SCAN single point with band energies, 3 runs (13 atoms, 100 k-points): from 7 s (bands at 51 k-points) to 8 s (bands at 50 k-points) on 16 vCPUs (AMD EPYC), summing to 23 s.", "Together these used 11 vCPU-minutes."]}}